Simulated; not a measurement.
{"material": "amorphous SiO₂/largely crystalline HfO₂ with an oxide layer of 75% Ge and 25% Ba", "family": "dipole layers between amorphous silica and largely crystalline hafnia", "design": {"dopant": "Ba", "codopant": "Ge", "share": 75}, "added_cations_1e14_per_cm2": {"Ba": 1.81, "Ge": 5.44}, "method": "Learned potentials made this structure. NEP89 quenched the two films, and PET-MAD relaxed them, and then, with every mass set to 25 u, melted the middle of the stack at 5000 K, held it at 3200 K for 4.5 ps, cooled it to 1400 K in 9 ps and then to 100 K, and relaxed it. r²SCAN at 500 eV (PAW, Γ point, dipole correction) then relaxed it for up to 12 steps, towards 0.12 eV/Å. Atoms tagged 0 stayed where the potentials put them, and those tagged 2 moved as one body. The undoped stacks' and crystalline oxides' values were calculated beforehand in the DFT code, with the same PAW files. A threshold shift is the vacuum step of a blank, which is the same stack with a layer of HfO₂, less this stack's.", "check_against_measurements": "This method missed its check: for six elements, differences between mean shifts were 0.32 V off, where 0.25 was allowed and predicting no change gives 0.44. That supports a large change's direction, and not its size. The other quantities are unchecked. No measured shift was compared for Ba. No measured shift was compared for Ge.", "limits": "There is no silicon channel, gate metal or fixed charge, and the layer was put at the interface by hand. The potentials have no explicit long-range electrostatics. PET-MAD's energies favour large dipoles more than r²SCAN's do, so it probably exaggerates differences between layers. The slab's free faces can set its gap. The melt's height is fixed by an assumed volume for each oxide, which the added thickness mostly repeats.", "note": "This is one small glass. Its step scatters from glass to glass by 0.6 to 1.2 V, depending on the layer, so only the mean of many is a prediction. A state's shares are as the DFT code divides it among the atoms, and another division would give other shares.", "zero_of_the_shifts": "The blank only adds HfO₂ to HfO₂, which should shift nothing, yet its vacuum step lies 0.26 ± 0.05 V from that of the stack with no layer, for an unknown cause. So the zero of these shifts is unsure by about that much, and those from the blank were mostly more negative than the measured ones.", "threshold_shift_of_all_cells_V": {"mean": -0.513, "standard_error": 0.077, "cells": 126, "mean_from_the_stack_with_no_layer": -0.243}, "r2SCAN": {"vacuum_step_hafnia_less_silica_eV": -1.057, "slab_gap_eV": 2.97, "highest_filled_state_shares": {"O": 0.97, "Si": 0.03, "Hf": 0.0, "Ge": 0.0, "Ba": 0.0}, "lowest_empty_state_shares": {"O": 0.56, "Si": 0.01, "Hf": 0.06, "Ge": 0.36, "Ba": 0.01}, "threshold_shift_V": -0.173, "largest_force_left_eV_per_angstrom": 1.75, "dopants": {"Ba": {"effective_coordination_number": 5.52, "oxygen_bond_angstrom": 2.749, "share_of_its_oxygens_on_Si": 0.55, "share_of_its_oxygens_on_Hf": 0.36}, "Ge": {"effective_coordination_number": 3.89, "oxygen_bond_angstrom": 1.754, "share_of_its_oxygens_on_Si": 0.05, "share_of_its_oxygens_on_Hf": 0.86}}, "Si_O_Si_bridges": 47, "oxygens_on_one_Si": 3, "O_O_bonds": 0}, "structure_from_the_learned_potentials": {"cell_angstrom": [10.5, 10.5, 29.0], "elements": "O Si O O Si Si O O O O O Si O Si O Si O O Si O O O O Si Si O Si O Si O Si O O O Si Si O O Si O O O Si O Si O Si Si Si O O O Si Si O O O Si O O O O O O O Si O O O O O O O O O Hf Hf O O O O O O O O Hf O O O O O O O Hf O O O O O O Hf Hf O O O O Hf O Hf Hf O O O Hf Hf O O O O Hf O O O Hf O Hf O O O Hf Hf Hf O Hf O Hf O Hf Hf Hf Hf O O Hf O Ge O Ge Ba Ge Ba O Ge O O O O O O O O O O Ge Ge O", "tags": "1000001100100110001011011011110010101011100100010011000011100010000010102122111222221221122212122111122111111221111212211121222222222211112211111111111111111111111111", "positions_angstrom": [[8.465, 9.31, 9.454], [5.124, 1.172, 6.061], [5.323, 3.706, 8.399], [8.865, 1.651, 5.764], [7.66, 2.62, 6.283], [10.136, 1.412, 6.734], [7.24, 9.599, 13.756], [3.804, 0.394, 10.278], [8.237, 4.099, 6.03], [4.528, 6.225, 8.405], [0.109, 8.14, 12.121], [8.641, 9.618, 7.891], [7.549, 8.554, 5.039], [4.699, 1.41, 11.143], [3.769, 2.609, 11.701], [0.167, 6.698, 8.425], [8.772, 8.165, 7.189], [3.753, 8.69, 8.866], [2.878, 9.999, 9.302], [9.89, 0.076, 7.612], [9.675, 4.267, 9.988], [5.413, 0.843, 12.505], [0.75, 8.021, 7.629], [9.744, 6.959, 11.378], [0.932, 9.523, 11.731], [2.434, 0.303, 7.925], [7.401, 8.482, 10.369], [8.182, 7.389, 11.272], [3.263, 4.175, 11.466], [3.394, 4.468, 9.867], [5.025, 7.752, 8.45], [9.002, 6.321, 5.22], [5.926, 1.875, 10.152], [10.246, 2.674, 7.763], [9.414, 1.512, 11.657], [6.013, 2.256, 8.596], [10.425, 0.264, 11.911], [3.163, 4.462, 7.002], [10.148, 2.815, 9.374], [1.702, 4.431, 11.93], [6.65, 9.574, 11.251], [3.552, 1.296, 5.681], [1.809, 5.321, 6.699], [8.038, 6.932, 14.787], [9.44, 5.14, 6.249], [1.423, 5.681, 8.252], [2.34, 0.419, 6.315], [0.18, 4.056, 11.364], [8.935, 7.883, 5.58], [7.305, 10.165, 7.166], [1.614, 9.537, 10.239], [9.946, 2.902, 12.316], [4.047, 4.688, 8.394], [1.264, 8.144, 6.08], [5.156, 1.198, 7.699], [0.493, 4.634, 5.979], [6.261, 7.798, 9.473], [6.858, 0.037, 12.529], [9.179, 1.665, 10.04], [9.471, 5.82, 7.726], [0.996, 1.225, 5.909], [10.416, 8.448, 5.176], [10.083, 5.559, 12.078], [2.024, 6.709, 5.833], [6.22, 2.295, 5.571], [6.49, 9.203, 6.118], [7.465, 2.416, 7.887], [5.609, 8.139, 6.974], [10.349, 7.096, 9.896], [2.268, 9.375, 5.792], [1.0, 2.809, 10.247], [5.518, 10.246, 5.384], [4.363, 5.136, 23.911], [0.969, 10.35, 18.043], [6.847, 10.385, 22.143], [8.322, 3.385, 23.53], [4.231, 9.46, 15.931], [3.352, 4.937, 16.674], [0.13, 6.796, 18.181], [1.597, 3.382, 22.144], [4.365, 8.634, 23.907], [6.844, 3.386, 22.148], [9.569, 3.394, 21.943], [4.365, 1.635, 23.908], [4.227, 7.43, 15.459], [5.732, 5.136, 22.438], [4.322, 10.387, 21.95], [1.7, 3.391, 18.908], [8.188, 0.44, 15.936], [1.597, 6.882, 22.146], [1.923, 1.63, 23.958], [9.617, 1.637, 23.896], [8.311, 7.172, 19.672], [0.484, 5.132, 22.429], [6.393, 0.453, 18.288], [7.177, 8.636, 23.959], [1.922, 5.13, 23.959], [9.04, 1.764, 18.493], [2.974, 5.311, 19.745], [8.647, 4.175, 15.149], [1.055, 8.418, 17.396], [0.487, 8.631, 22.427], [4.318, 6.887, 21.952], [5.551, 5.46, 20.379], [6.292, 8.999, 16.356], [3.012, 0.402, 15.013], [6.766, 2.487, 18.866], [5.282, 6.6, 18.088], [7.941, 8.805, 15.419], [0.487, 1.631, 22.426], [7.178, 1.634, 23.958], [5.736, 1.547, 20.377], [0.465, 1.586, 20.37], [1.656, 10.428, 19.937], [3.532, 3.332, 19.897], [1.923, 8.633, 23.958], [4.993, 3.398, 18.655], [6.846, 6.885, 22.148], [1.6, 10.383, 22.141], [9.868, 0.749, 16.994], [1.924, 8.636, 15.628], [7.757, 5.765, 17.279], [9.616, 5.138, 23.904], [10.061, 3.278, 19.579], [9.617, 8.634, 23.899], [8.323, 6.883, 23.531], [4.317, 3.39, 21.953], [9.57, 6.886, 21.942], [7.175, 5.135, 23.961], [3.068, 3.381, 23.537], [8.323, 10.384, 23.528], [5.734, 1.634, 22.436], [9.573, 10.386, 21.942], [3.069, 10.381, 23.534], [0.376, 8.517, 20.246], [7.059, 5.825, 19.091], [3.162, 1.216, 19.81], [4.018, 7.066, 19.737], [3.069, 6.881, 23.537], [5.735, 8.636, 22.436], [4.796, 10.293, 19.593], [2.596, 7.181, 18.054], [0.138, 5.281, 20.276], [1.676, 5.245, 17.94], [6.763, 2.582, 16.858], [6.601, 0.851, 16.564], [2.03, 9.527, 12.928], [1.454, 10.202, 14.583], [4.297, 2.908, 14.672], [10.132, 3.948, 16.055], [2.106, 6.452, 13.761], [4.004, 5.018, 12.602], [7.565, 5.48, 15.604], [5.546, 8.539, 20.253], [0.944, 5.08, 15.81], [5.823, 5.136, 15.491], [8.0, 1.157, 12.344], [9.731, 9.071, 16.58], [5.329, 0.69, 15.436], [10.151, 4.244, 17.804], [7.975, 4.006, 19.533], [3.038, 8.969, 20.028], [0.08, 2.251, 15.944], [10.005, 6.961, 19.918], [4.654, 6.096, 16.491], [3.97, 9.827, 17.781]]}, "structure_after_r2SCAN": {"cell_angstrom": [10.5, 10.5, 29.0], "elements": "O Si O O Si Si O O O O O Si O Si O Si O O Si O O O O Si Si O Si O Si O Si O O O Si Si O O Si O O O Si O Si O Si Si Si O O O Si Si O O O Si O O O O O O O Si O O O O O O O O O Hf Hf O O O O O O O O Hf O O O O O O O Hf O O O O O O Hf Hf O O O O Hf O Hf Hf O O O Hf Hf O O O O Hf O O O Hf O Hf O O O Hf Hf Hf O Hf O Hf O Hf Hf Hf Hf O O Hf O Ge O Ge Ba Ge Ba O Ge O O O O O O O O O O Ge Ge O", "tags": "1000001100100110001011011011110010101011100100010011000011100010000010102122111222221221122212122111122111111221111212211121222222222211112211111111111111111111111111", "positions_angstrom": [[8.424, 9.335, 9.469], [5.124, 1.172, 6.061], [5.323, 3.706, 8.399], [8.865, 1.651, 5.764], [7.66, 2.62, 6.283], [10.136, 1.412, 6.734], [6.942, 9.894, 14.128], [3.778, 0.422, 10.269], [8.237, 4.099, 6.03], [4.528, 6.225, 8.405], [0.14, 8.207, 12.09], [8.641, 9.618, 7.891], [7.549, 8.554, 5.039], [4.698, 1.43, 11.116], [3.834, 2.667, 11.681], [0.167, 6.698, 8.425], [8.772, 8.165, 7.189], [3.753, 8.69, 8.866], [2.893, 10.009, 9.271], [9.89, 0.076, 7.612], [9.704, 4.27, 9.998], [5.375, 0.835, 12.463], [0.75, 8.021, 7.629], [9.781, 6.985, 11.357], [0.945, 9.578, 11.648], [2.434, 0.303, 7.925], [7.406, 8.479, 10.41], [8.211, 7.332, 11.241], [3.283, 4.191, 11.419], [3.337, 4.467, 9.829], [5.025, 7.752, 8.45], [9.002, 6.321, 5.22], [5.952, 1.85, 10.148], [10.246, 2.674, 7.763], [9.424, 1.53, 11.7], [6.013, 2.256, 8.596], [10.505, 0.321, 12.014], [3.163, 4.462, 7.002], [10.154, 2.809, 9.38], [1.735, 4.373, 11.951], [6.769, 9.462, 11.501], [3.552, 1.296, 5.681], [1.809, 5.321, 6.699], [8.708, 7.589, 14.715], [9.44, 5.14, 6.249], [1.423, 5.681, 8.252], [2.34, 0.419, 6.315], [0.212, 4.044, 11.358], [8.935, 7.883, 5.58], [7.305, 10.165, 7.166], [1.58, 9.573, 10.164], [9.929, 2.94, 12.336], [4.047, 4.688, 8.394], [1.264, 8.144, 6.08], [5.156, 1.198, 7.699], [0.493, 4.634, 5.979], [6.215, 7.866, 9.53], [6.81, 0.078, 12.658], [9.184, 1.662, 10.086], [9.471, 5.82, 7.726], [0.996, 1.225, 5.909], [10.416, 8.448, 5.176], [10.198, 5.612, 12.059], [2.024, 6.709, 5.833], [6.22, 2.295, 5.571], [6.49, 9.203, 6.118], [7.465, 2.416, 7.887], [5.609, 8.139, 6.974], [10.393, 7.14, 9.891], [2.268, 9.375, 5.792], [1.0, 2.775, 10.268], [5.518, 10.246, 5.384], [4.697, 5.902, 23.638], [1.398, 11.134, 17.844], [7.181, 11.151, 21.871], [8.656, 4.151, 23.257], [5.246, 10.104, 15.79], [3.696, 5.736, 16.279], [0.429, 7.384, 17.936], [1.931, 4.148, 21.872], [4.699, 9.4, 23.635], [7.178, 4.152, 21.875], [9.904, 4.16, 21.67], [4.699, 2.401, 23.635], [4.413, 8.334, 15.218], [6.066, 5.902, 22.165], [4.657, 11.153, 21.678], [2.147, 4.132, 18.572], [8.608, 1.073, 15.746], [1.932, 7.648, 21.874], [2.257, 2.396, 23.685], [9.951, 2.403, 23.624], [8.617, 7.949, 19.376], [0.818, 5.898, 22.157], [6.739, 1.358, 17.857], [7.511, 9.402, 23.686], [2.256, 5.896, 23.687], [9.238, 2.504, 18.432], [3.261, 6.102, 19.487], [9.02, 4.837, 14.868], [1.362, 9.077, 17.531], [0.821, 9.397, 22.154], [4.653, 7.653, 21.679], [5.828, 6.178, 20.097], [6.919, 9.286, 16.626], [3.433, 0.58, 14.831], [7.118, 3.315, 18.644], [5.548, 7.333, 17.803], [8.424, 9.37, 15.529], [0.822, 2.397, 22.154], [7.512, 2.4, 23.685], [6.16, 2.301, 20.09], [0.833, 2.384, 20.086], [2.135, 11.33, 19.7], [3.932, 4.183, 19.615], [2.257, 9.399, 23.685], [5.354, 4.194, 18.318], [7.18, 7.651, 21.875], [1.934, 11.148, 21.869], [10.146, 1.385, 17.082], [1.481, 8.847, 15.347], [8.037, 6.334, 17.069], [9.95, 5.903, 23.631], [10.306, 4.064, 19.422], [9.952, 9.4, 23.626], [8.657, 7.649, 23.258], [4.652, 4.156, 21.68], [9.904, 7.652, 21.67], [7.51, 5.901, 23.688], [3.402, 4.147, 23.264], [8.658, 11.149, 23.255], [6.069, 2.4, 22.164], [9.907, 11.152, 21.67], [3.404, 11.147, 23.261], [0.741, 9.179, 19.785], [7.326, 6.623, 18.829], [3.638, 2.027, 19.503], [4.322, 7.837, 19.472], [3.403, 7.647, 23.264], [6.07, 9.401, 22.163], [5.233, 11.06, 19.27], [2.926, 7.87, 17.762], [0.446, 5.999, 20.039], [1.995, 5.9, 17.621], [7.294, 3.612, 16.56], [7.148, 1.944, 16.208], [2.238, 9.538, 12.692], [2.38, 9.924, 14.377], [4.574, 3.71, 14.654], [10.399, 4.43, 15.883], [1.997, 6.562, 13.456], [4.03, 5.144, 12.474], [7.948, 6.148, 15.378], [5.889, 9.295, 19.96], [1.321, 5.404, 15.593], [6.171, 6.092, 15.104], [8.048, 1.104, 12.437], [10.004, 9.803, 16.772], [5.846, 1.518, 15.199], [10.424, 4.874, 17.591], [8.282, 4.837, 19.366], [3.369, 9.75, 19.678], [0.337, 2.732, 15.848], [10.277, 7.65, 19.689], [4.956, 6.928, 16.171], [4.499, 10.514, 17.476]]}, "run_times": ["melt and quench of 2 cells with the learned potential PET-MAD, 64 runs (166 atoms): 2,185 to 6,612 s each on 4 vCPUs (AMD EPYC, Intel Xeon).", "r²SCAN relaxation, 128 runs (166 atoms): 106 to 1,053 s each on 16 vCPUs (AMD EPYC, Intel Xeon).", "HSE06 single point, 4 runs (166 atoms): 388 to 528 s each on 16 vCPUs (AMD EPYC)."]}